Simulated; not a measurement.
{"series": "Permittivity and gap: rutile TiO₂ with n times 2 Al for Ti and 1 O vacancy, in the lowest arrangement found, as a (110) film strained 50% of the way to the lattice of IrO₂", "what_changes": "the share", "about": "These values are gathered from the members' own records, and the series may have further members that aren't given here. A pair of members is compared in the methods that have both. The methods disagree on it if two put it in opposite orders, each by more than any stated margin, and it's otherwise too close to tell if one is within that margin. Signs are counted likewise. A percentage is null where the mean size is within the margin. Agreement between methods doesn't show that they're right.", "quantities": [{"quantity": "1000 over the static permittivity normal to the film", "methods_and_checks": [{"for": ["n = 0"], "about": "DFT in VASP at 0 K, in small ordered cells, from structures that the learned potential PET-MAD proposed. Each functional has its own relaxations. A ferroelectric cell's permittivity is that of one frozen domain. So a dopant or strain that makes it more polar can lower it here, and yet raise it at room temperature, by bringing the Curie point nearer. No such permittivity has a check against measurements. Of the checks against measurements that bear on such cells, r²SCAN+rVV10 passed 1 and missed 3, as the members' records say. Undoped rutile TiO₂ is much too soft here. Its permittivity in r²SCAN+rVV10 is about 270 along a and 440 along c, against a measured 90 and 167 at room temperature, and 115 and 251 at 4 K (Samara and Peercy). So it probably turns polar too readily with strain or dopants. In PBEsol even the stress-free crystal distorts, by its vibration at (½, ½, ¼), which the real one doesn't."}, {"for": ["n = 1 in 16 formula units, Ti₁₄Al₂O₃₁", "n = 1 in 8 formula units, Ti₆Al₂O₁₅"], "about": "DFT in VASP at 0 K, in small ordered cells, from structures that the learned potential PET-MAD proposed. Each functional has its own relaxations. A ferroelectric cell's permittivity is that of one frozen domain. So a dopant or strain that makes it more polar can lower it here, and yet raise it at room temperature, by bringing the Curie point nearer. No such permittivity has a check against measurements. Of the checks against measurements that bear on such cells, r²SCAN+rVV10 passed 1 and missed 4, as the members' records say. It missed the check of changes with doping and alloying. A doped cell is one arrangement in one shape of cell, either of which can decide the sign of a change. Undoped rutile TiO₂ is much too soft here. Its permittivity in r²SCAN+rVV10 is about 270 along a and 440 along c, against a measured 90 and 167 at room temperature, and 115 and 251 at 4 K (Samara and Peercy). So it probably turns polar too readily with strain or dopants. In PBEsol even the stress-free crystal distorts, by its vibration at (½, ½, ¼), which the real one doesn't."}], "members": [{"member": "n = 0", "note": "By formal charges, its ions' shifts give a polarisation in µC/cm² of 22.4 in r²SCAN+rVV10, 29.2 in PBEsol and 21.1 in the LDA. Its own record lists a doubt.", "r²SCAN+rVV10": 5.1, "PBEsol": 6.9, "LDA": 5.8}, {"member": "n = 1 in 16 formula units, Ti₁₄Al₂O₃₁", "note": "By formal charges, its ions' shifts give a polarisation in µC/cm² of 16.6 in r²SCAN+rVV10, 19.4 in PBEsol and 16.4 in the LDA. Its own record lists a doubt.", "r²SCAN+rVV10": 14.0, "PBEsol": 15.0, "LDA": 15.3}, {"member": "n = 1 in 8 formula units, Ti₆Al₂O₁₅", "note": "As the cell repeats, its added Al atoms form endless sheets of sites under 4.7 Å apart. By formal charges, its ions' shifts give a polarisation in µC/cm² of 14.9 in r²SCAN+rVV10, 16.6 in PBEsol and 14.3 in the LDA. Since the film keeps the shear of its dopants' order, lengths in its plane differ by up to 1.5% in r²SCAN+rVV10 from those of an unsheared film on that electrode, whose permittivity could differ by tens of percent. Its own record lists a doubt.", "r²SCAN+rVV10": 30.6, "PBEsol": 32.2, "LDA": 28.3}], "agreement": {"margin": 0.4, "all methods": {"on_each_member's_sign": {"agree": 3, "disagree": 0}, "on_each_pair's_order": {"agree": 3, "disagree": 0}}, "PBEsol against r²SCAN+rVV10": {"on_each_member's_sign": {"agree": 3, "disagree": 0}, "on_each_pair's_order": {"agree": 3, "disagree": 0}, "mean_difference": 1.47, "mean_absolute_difference_as_percent_of_the_mean_size": 8.9, "mean_absolute_difference_in_changes_between_members_as_percent_of_their_mean_size": 3.1}, "LDA against r²SCAN+rVV10": {"on_each_member's_sign": {"agree": 3, "disagree": 0}, "on_each_pair's_order": {"agree": 3, "disagree": 0}, "mean_difference": -0.1, "mean_absolute_difference_as_percent_of_the_mean_size": 8.7, "mean_absolute_difference_in_changes_between_members_as_percent_of_their_mean_size": 14.1}}}, {"quantity": "1000 over the mean static permittivity", "methods_and_checks": [{"for": ["n = 0"], "about": "DFT in VASP at 0 K, in small ordered cells, from structures that the learned potential PET-MAD proposed. Each functional has its own relaxations. A ferroelectric cell's permittivity is that of one frozen domain. So a dopant or strain that makes it more polar can lower it here, and yet raise it at room temperature, by bringing the Curie point nearer. No such permittivity has a check against measurements. Of the checks against measurements that bear on such cells, r²SCAN+rVV10 passed 1 and missed 3, as the members' records say. Undoped rutile TiO₂ is much too soft here. Its permittivity in r²SCAN+rVV10 is about 270 along a and 440 along c, against a measured 90 and 167 at room temperature, and 115 and 251 at 4 K (Samara and Peercy). So it probably turns polar too readily with strain or dopants. In PBEsol even the stress-free crystal distorts, by its vibration at (½, ½, ¼), which the real one doesn't."}, {"for": ["n = 1 in 16 formula units, Ti₁₄Al₂O₃₁", "n = 1 in 8 formula units, Ti₆Al₂O₁₅"], "about": "DFT in VASP at 0 K, in small ordered cells, from structures that the learned potential PET-MAD proposed. Each functional has its own relaxations. A ferroelectric cell's permittivity is that of one frozen domain. So a dopant or strain that makes it more polar can lower it here, and yet raise it at room temperature, by bringing the Curie point nearer. No such permittivity has a check against measurements. Of the checks against measurements that bear on such cells, r²SCAN+rVV10 passed 1 and missed 4, as the members' records say. It missed the check of changes with doping and alloying. A doped cell is one arrangement in one shape of cell, either of which can decide the sign of a change. Undoped rutile TiO₂ is much too soft here. Its permittivity in r²SCAN+rVV10 is about 270 along a and 440 along c, against a measured 90 and 167 at room temperature, and 115 and 251 at 4 K (Samara and Peercy). So it probably turns polar too readily with strain or dopants. In PBEsol even the stress-free crystal distorts, by its vibration at (½, ½, ¼), which the real one doesn't."}], "members": [{"member": "n = 0", "note": "By formal charges, its ions' shifts give a polarisation in µC/cm² of 22.4 in r²SCAN+rVV10, 29.2 in PBEsol and 21.1 in the LDA. Its own record lists a doubt.", "r²SCAN+rVV10": 5.6, "PBEsol": 8.3, "LDA": 5.7}, {"member": "n = 1 in 16 formula units, Ti₁₄Al₂O₃₁", "note": "By formal charges, its ions' shifts give a polarisation in µC/cm² of 16.6 in r²SCAN+rVV10, 19.4 in PBEsol and 16.4 in the LDA. Its own record lists a doubt.", "r²SCAN+rVV10": 12.6, "PBEsol": 13.0, "LDA": 12.3}, {"member": "n = 1 in 8 formula units, Ti₆Al₂O₁₅", "note": "As the cell repeats, its added Al atoms form endless sheets of sites under 4.7 Å apart. By formal charges, its ions' shifts give a polarisation in µC/cm² of 14.9 in r²SCAN+rVV10, 16.6 in PBEsol and 14.3 in the LDA. Since the film keeps the shear of its dopants' order, lengths in its plane differ by up to 1.5% in r²SCAN+rVV10 from those of an unsheared film on that electrode, whose permittivity could differ by tens of percent. Its own record lists a doubt.", "r²SCAN+rVV10": 19.7, "PBEsol": 20.2, "LDA": 18.3}], "agreement": {"margin": 0.4, "all methods": {"on_each_member's_sign": {"agree": 3, "disagree": 0}, "on_each_pair's_order": {"agree": 3, "disagree": 0}}, "PBEsol against r²SCAN+rVV10": {"on_each_member's_sign": {"agree": 3, "disagree": 0}, "on_each_pair's_order": {"agree": 3, "disagree": 0}, "mean_difference": 1.2, "mean_absolute_difference_as_percent_of_the_mean_size": 9.5, "mean_absolute_difference_in_changes_between_members_as_percent_of_their_mean_size": 16.3}, "LDA against r²SCAN+rVV10": {"on_each_member's_sign": {"agree": 3, "disagree": 0}, "on_each_pair's_order": {"agree": 3, "disagree": 0}, "mean_difference": -0.533, "mean_absolute_difference_as_percent_of_the_mean_size": 4.7, "mean_absolute_difference_in_changes_between_members_as_percent_of_their_mean_size": 10.6}}}, {"quantity": "the permittivity between fields of ±1 MV/cm normal to the film", "methods_and_checks": [{"for": ["n = 0"], "about": "DFT in VASP at 0 K, in small ordered cells, from structures that the learned potential PET-MAD proposed. Each functional has its own relaxations. Of the checks against measurements that bear on such cells, r²SCAN+rVV10 passed none and missed 1, as the members' records say."}, {"for": ["n = 1 in 16 formula units, Ti₁₄Al₂O₃₁", "n = 1 in 8 formula units, Ti₆Al₂O₁₅"], "about": "DFT in VASP at 0 K, in small ordered cells, from structures that the learned potential PET-MAD proposed. Each functional has its own relaxations. Of the checks against measurements that bear on such cells, r²SCAN+rVV10 passed none and missed 1, as the members' records say. A doped cell is one arrangement in one shape of cell, either of which can decide the sign of a change."}], "members": [{"member": "n = 0", "note": "Its own record lists a doubt.", "r²SCAN+rVV10": 209.0, "PBEsol": 147.0, "LDA": 183.0}, {"member": "n = 1 in 16 formula units, Ti₁₄Al₂O₃₁", "note": "Its own record lists a doubt.", "r²SCAN+rVV10": 71.4, "PBEsol": 66.5, "LDA": 65.9}, {"member": "n = 1 in 8 formula units, Ti₆Al₂O₁₅", "note": "As the cell repeats, its added Al atoms form endless sheets of sites under 4.7 Å apart. Since the film keeps the shear of its dopants' order, lengths in its plane differ by up to 1.5% in r²SCAN+rVV10 from those of an unsheared film on that electrode, whose permittivity could differ by tens of percent. Its own record lists a doubt.", "r²SCAN+rVV10": 33.1, "PBEsol": 31.3, "LDA": 35.8}], "agreement": {"margin": 4.4, "all methods": {"on_each_member's_sign": {"agree": 3, "disagree": 0}, "on_each_pair's_order": {"agree": 3, "disagree": 0}}, "PBEsol against r²SCAN+rVV10": {"on_each_member's_sign": {"agree": 3, "disagree": 0}, "on_each_pair's_order": {"agree": 3, "disagree": 0}, "mean_difference": -22.9, "mean_absolute_difference_as_percent_of_the_mean_size": 21.9, "mean_absolute_difference_in_changes_between_members_as_percent_of_their_mean_size": 34.2}, "LDA against r²SCAN+rVV10": {"on_each_member's_sign": {"agree": 3, "disagree": 0}, "on_each_pair's_order": {"agree": 3, "disagree": 0}, "mean_difference": -9.6, "mean_absolute_difference_as_percent_of_the_mean_size": 10.9, "mean_absolute_difference_in_changes_between_members_as_percent_of_their_mean_size": 16.3}}}, {"quantity": "the gap, in eV", "methods_and_checks": [{"for": ["n = 0"], "about": "DFT in VASP at 0 K, in small ordered cells, from structures that the learned potential PET-MAD proposed. Each functional has its own relaxations, but for the hybrids and any G₀W₀, which are on the r²SCAN+rVV10 structures. Of the checks against measurements that bear on such cells, HSE06 passed 1 and missed none, as the members' records say."}, {"for": ["n = 1 in 16 formula units, Ti₁₄Al₂O₃₁", "n = 1 in 8 formula units, Ti₆Al₂O₁₅"], "about": "DFT in VASP at 0 K, in small ordered cells, from structures that the learned potential PET-MAD proposed. Each functional has its own relaxations, but for the hybrids and any G₀W₀, which are on the r²SCAN+rVV10 structures. Of the checks against measurements that bear on such cells, HSE06 passed 1 and missed none, as the members' records say. A doped cell is one arrangement in one shape of cell, either of which can decide the sign of a change."}], "members": [{"member": "n = 0", "note": "Its own record lists a doubt.", "r²SCAN+rVV10": 2.32, "PBEsol": 2.02, "LDA": 1.91, "HSE06": 3.49, "dielectric-dependent hybrid": 3.1}, {"member": "n = 1 in 16 formula units, Ti₁₄Al₂O₃₁", "note": "Its own record lists a doubt.", "r²SCAN+rVV10": 2.39, "PBEsol": 2.06, "LDA": 1.97, "HSE06": 3.58, "dielectric-dependent hybrid": 3.38}, {"member": "n = 1 in 8 formula units, Ti₆Al₂O₁₅", "note": "As the cell repeats, its added Al atoms form endless sheets of sites under 4.7 Å apart. Since the film keeps the shear of its dopants' order, lengths in its plane differ by up to 1.5% in r²SCAN+rVV10 from those of an unsheared film on that electrode, whose permittivity could differ by tens of percent. Its own record lists a doubt.", "r²SCAN+rVV10": 2.56, "PBEsol": 2.2, "LDA": 2.17, "HSE06": 3.83, "dielectric-dependent hybrid": 3.79}], "agreement": {"margin": 0.02, "all methods": {"on_each_member's_sign": {"agree": 3, "disagree": 0}, "on_each_pair's_order": {"agree": 3, "disagree": 0}}, "PBEsol against r²SCAN+rVV10": {"on_each_member's_sign": {"agree": 3, "disagree": 0}, "on_each_pair's_order": {"agree": 3, "disagree": 0}, "mean_difference": -0.33, "mean_absolute_difference_as_percent_of_the_mean_size": 13.6, "mean_absolute_difference_in_changes_between_members_as_percent_of_their_mean_size": 25.0}, "LDA against r²SCAN+rVV10": {"on_each_member's_sign": {"agree": 3, "disagree": 0}, "on_each_pair's_order": {"agree": 3, "disagree": 0}, "mean_difference": -0.407, "mean_absolute_difference_as_percent_of_the_mean_size": 16.8, "mean_absolute_difference_in_changes_between_members_as_percent_of_their_mean_size": 12.5}, "HSE06 against r²SCAN+rVV10": {"on_each_member's_sign": {"agree": 3, "disagree": 0}, "on_each_pair's_order": {"agree": 3, "disagree": 0}, "mean_difference": 1.21, "mean_absolute_difference_as_percent_of_the_mean_size": 49.9, "mean_absolute_difference_in_changes_between_members_as_percent_of_their_mean_size": 41.7}, "dielectric-dependent hybrid against r²SCAN+rVV10": {"on_each_member's_sign": {"agree": 3, "disagree": 0}, "on_each_pair's_order": {"agree": 3, "disagree": 0}, "mean_difference": 1.0, "mean_absolute_difference_as_percent_of_the_mean_size": 41.3, "mean_absolute_difference_in_changes_between_members_as_percent_of_their_mean_size": 187.5}}}]}